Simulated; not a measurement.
{"formula": "CaLa4Te5", "space_group": "I4/mmm", "property": "orbital make-up of the electronic states", "method": {"name": "r²SCAN+rVV10, with Löwdin's projections of the states", "program": "our DFT code", "known_error": "In our tests on 61 crystals, our DFT code and VASP agreed within 0.05 eV on a centre and 1 point on a share nine times in ten, but another choice of orbitals often changes a share by 10 to 60% of itself, and typically moves a centre by 0.1 eV, or by 0.3 for an early metal's d and 0.7 for a metal's p."}, "notes": ["Our DFT code projects the states on free atoms' orbitals, made orthogonal by Löwdin's method, and our own script averages over energy, so counts and shares are approximate.", "A shell's centre is the mean energy of the middle 80% of its filled states, over all its element's atoms, and its marks are the means around their 10% and 90% points. Its count includes its share of the bonds, so a formally empty shell has one too.", "Energies are from the Fermi level, and states are counted down to −12 eV, or −17 for La 5d, Te 5s and Te 5p. A shell may have gaps between its marks, so its centre is a mean and needn't be a level. Weight in a distant band can pull a mark far out, and the centre too.", "Densities of states are of both spins, and are converged to about 5%, except beside narrow peaks and in dips. Those at the Fermi level are averaged over about 0.1 eV, so beside a steep edge they take in its tail.", "The rest of the states lies in shells that aren't named, such as most elements' outer s, or in no orbital, as between the atoms. Most metals' empty p shells aren't projected on, so their neighbours' counts and shares take in part of that weight.", "The empty d shell of Ca is projected on for the shares, and not for the counts.", "The d shells of Ca and La are wide enough to take in part of the neighbours' states, so their weight in the filled states and at the Fermi level can be too high.", "The f shell of La is empty in the free atom, so its count is mixed in from other states, and its weight in the filled states and at the Fermi level depends much on the projection.", "These states are calculated without spin–orbit coupling, which would split Te 5p."], "structure": {"cell": {"a": 4.549, "c": 32.275}, "sites": [["Ca", "2a", 0, 0, 0], ["La", "4e", 0, 0, 0.1985], ["La", "4e", 0, 0, 0.3986], ["Te", "2b", 0, 0, 0.5], ["Te", "4e", 0, 0, 0.0972], ["Te", "4e", 0, 0, 0.2989]], "relaxed_in": "r²SCAN+rVV10", "starting_structure": "a calculated one from the Alexandria database"}, "values": {"filled_shells": {"La 5d": {"electrons_per_atom": 2.2, "centre_eV": null, "lower_mark_eV": null, "upper_mark_eV": -0.3}, "La 4f": {"electrons_per_atom": 0.2, "centre_eV": -2.02, "lower_mark_eV": -4.2, "upper_mark_eV": -0.1}, "Te 5s": {"electrons_per_atom": 1.6, "centre_eV": -12.23, "lower_mark_eV": -12.5, "upper_mark_eV": -12.0}, "Te 5p": {"electrons_per_atom": 4.5, "centre_eV": -3.94, "lower_mark_eV": -4.9, "upper_mark_eV": -3.1}}, "states_at_the_fermi_level_per_eV_per_atom": 0.6, "mean_states_per_eV_per_atom_in_ranges_from_the_fermi_level": {"−1.5 to 0 eV": 0.27, "−0.3 to 0 eV": 0.49, "0 to 0.3 eV": 0.66, "0 to 1.5 eV": 2.67}, "shares_at_the_fermi_level_percent": {"La 5d": 68, "La 4f": 16, "Te 5p": 6, "Ca 3d": 4, "the rest": 7}, "states_at_the_fermi_level_per_eV_per_atom_of_its_element": {"Ca 3d": 0.22, "La 5d": 1.03, "La 4f": 0.23, "Te 5s": 0.003, "Te 5p": 0.07}}, "ground_state": {"method": "r²SCAN+rVV10", "program": "our DFT code", "energy_above_hull_meV_per_atom": 14, "magnetic_order": "none"}, "notes_on_the_results": {"notes": ["Part of La 5d lies far down, among the s bands, which pull its lower mark down to −8.5 eV, and can pull its centre too, which comes out at −3.05 eV, so neither is given as a value.", "Within 1.5 eV of the Fermi level the density of states, per eV and atom and averaged over about 0.1 eV, is highest (10.31) at +1.45 eV. Within 1.5 eV of the Fermi level it is lowest (0.021) at the lower end of that range."]}, "run_times": {"this_property": ["Our DFT code, r²SCAN+rVV10 single point with density of states, 2 runs (10 atoms, 8×8×8 k-mesh, 15×15×15 k-mesh for the density of states): 49 to 64 s each on 16 vCPUs (AMD EPYC).", "Of these, the runs added for the analysis of the shells (methods run: r²SCAN+rVV10) used 13 vCPU-minutes.", "Of these, the runs added for the analysis of the Fermi level (methods run: r²SCAN+rVV10) used 17 vCPU-minutes.", "A calculation may also rest on runs that weren't added for it."]}}